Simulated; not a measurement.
{"formula": "AcBi2O4Br", "space_group": "P4/mmm", "property": "orbital make-up of the electronic states", "method": {"name": "r²SCAN, with Löwdin's projections of the states", "program": "our DFT code", "known_error": "In our tests on 61 crystals, our DFT code and VASP agreed within 0.05 eV on a centre and 1 point on a share nine times in ten, but another choice of orbitals often changes a share by 10 to 60% of itself, and typically moves a centre by 0.1 eV, or by 0.3 for an early metal's d and 0.7 for a metal's p."}, "notes": ["Our DFT code projects the states on free atoms' orbitals, made orthogonal by Löwdin's method, and our own script averages over energy, so counts and shares are approximate.", "A shell's centre is the mean energy of the middle 80% of its filled states, over all its element's atoms, and its marks are the means around their 10% and 90% points. Its count includes its share of the bonds, so a formally empty shell has one too.", "What a shell has below the lowest energy that is counted, as in the 2s bands of N, O and F, is left out, so its count can be short.", "Energies are from the valence-band top, and states are counted down to −12 eV, or −17 for Bi 6s. A shell may have gaps between its marks, so its centre is a mean and needn't be a level. Weight in a distant band can pull a mark far out, and the centre too.", "The shares of the highest filled and the lowest empty state are means over any states that are degenerate with them. Those within 0.3 eV can differ, since a flatter band nearby can outweigh that state.", "The rest of the states lies in shells that aren't named, such as most elements' outer s, or in no orbital, as between the atoms. Most metals' empty p shells aren't projected on, so their neighbours' counts and shares take in part of that weight.", "The d shell of Ac is wide enough to take in part of the neighbours' states, so its weight in the filled states can be too high.", "The f shell of Ac is empty in the free atom, so its count is mixed in from other states, and its weight in the filled states depends much on the projection.", "These states are calculated without spin–orbit coupling, which would split Bi 6p and Br 4p.", "The remaining notes are on the crystal's structure and ground state.", "The gap in r²SCAN is typically 20 to 30% too narrow, by our tests.", "With spin–orbit coupling a gap in r²SCAN is usually too narrow, so it needn't be nearer the real one than the gap without."], "structure": {"cell": {"a": 4.022, "c": 9.524}, "sites": [["Bi", "2g", 0, 0, 0.2777], ["Ac", "1c", 0.5, 0.5, 0], ["O", "4i", 0, 0.5, 0.1681], ["Br", "1d", 0.5, 0.5, 0.5]], "relaxed_in": "r²SCAN", "starting_structure": "a calculated one from the Alexandria database"}, "values": {"filled_shells": {"Bi 6s": {"electrons_per_atom": 1.7, "centre_eV": -8.26, "lower_mark_eV": -10.0, "upper_mark_eV": -1.3}, "Bi 6p": {"electrons_per_atom": 1.4, "centre_eV": -3.13, "lower_mark_eV": -4.1, "upper_mark_eV": -1.2}, "Ac 6d": {"electrons_per_atom": 1.0, "centre_eV": -2.51, "lower_mark_eV": -5.5, "upper_mark_eV": -1.0}, "Ac 5f": {"electrons_per_atom": 0.5, "centre_eV": -2.25, "lower_mark_eV": -8.8, "upper_mark_eV": -0.5}, "O 2p": {"electrons_per_atom": 4.9, "centre_eV": -1.91, "lower_mark_eV": -4.9, "upper_mark_eV": -0.5}, "Br 4p": {"electrons_per_atom": 5.6, "centre_eV": -1.3, "lower_mark_eV": -3.0, "upper_mark_eV": -0.6}}, "shares_within_0.3_eV_of_the_valence_band_top_percent": {"O 2p": 50, "Br 4p": 28, "Bi 6s": 13, "Bi 6p": 5, "Ac 5f": 1, "Ac 6d": 1, "the rest": 2}, "shares_within_0.3_eV_of_the_conduction_band_bottom_percent": {"Bi 6p": 75, "O 2p": 4, "Ac 6d": 3, "Br 4p": 2, "Bi 6s": 2, "the rest": 13}, "shares_of_the_highest_filled_state_percent": {"O 2p": 48, "Br 4p": 30, "Bi 6s": 14, "Bi 6p": 7, "the rest": 1}, "shares_of_the_lowest_empty_state_percent": {"Bi 6p": 78, "O 2p": 3, "Ac 6d": 3, "Bi 6s": 2, "the rest": 14}}, "ground_state": {"method": "r²SCAN", "program": "our DFT code", "energy_above_hull_meV_per_atom": 0, "magnetic_order": "none"}, "run_times": {"this_property": ["Our DFT code, r²SCAN single point with density of states (8 atoms, 108 k-points, 1,176-point k-mesh for the density of states): 17 s on 16 vCPUs (Intel Xeon)."]}}